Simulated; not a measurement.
{"formula": "C7H5MnNO5", "space_group": "P2_1/c", "property": "electric field gradients and quadrupole couplings", "method": {"name": "r²SCAN+rVV10", "program": "dft", "known_error": "In our tests on 74 crystals, none a known magnet or with a U, 83 quadrupole couplings lay typically 10% from the measured ones, but small ones can be far off, and in four salts with nearly degenerate d orbitals Fe's Mössbauer splittings were mostly 1.6 to 3 times too large."}, "notes": ["The gradients are for atoms at rest. Vzz is the tensor's principal value of largest size. A coupling is the size of eQVzz/h, for the isotope's tabulated quadrupole moment Q (Stone, IAEA, INDC(NDS)-0833, 2021). A site's number counts its element's sites in the structure's order.", "The gradients are those of the magnetic state, whose order, uneven filling of the orbitals or slight distortion can give a site a gradient or an asymmetry that the structure's symmetry forbids. Where it makes a site's atoms differ, the largest is given. An NQR line leaves out the hyperfine field of that order, which would split it.", "Our tests had no ²H, and no ¹⁴N in a molecule. Where water or a CH₃, NH₃ or NH₄ group turns, a measured coupling is an average, and can be far smaller.", "The remaining notes are on the crystal's structure and ground state.", "Without a U, the gap in r²SCAN+rVV10 of a compound with moments on an open d shell can be several times too narrow.", "r²SCAN+rVV10 can choose the wrong magnetic order, or give one to a crystal that really has none."], "caution": "Some of these results are doubtful; see the notes after them.", "structure": {"cell": {"a": 6.528, "b": 14.673, "c": 9.281, "beta": 123.77}, "sites": [["N", "4e", 0.2255, 0.0897, 0.4657], ["H", "4e", 0.016, 0.654, 0.2669], ["H", "4e", 0.1706, 0.6466, 0.6052], ["H", "4e", 0.2107, 0.5107, 0.43], ["H", "4e", 0.3593, 0.6793, 0.5665], ["H", "4e", 0.4585, 0.013, 0.685], ["Mn", "4e", 0.3896, 0.2196, 0.6141], ["C", "4e", 0.0239, 0.5744, 0.793], ["C", "4e", 0.0449, 0.0883, 0.2965], ["C", "4e", 0.0616, 0.508, 0.2942], ["C", "4e", 0.1, 0.1627, 0.7934], ["C", "4e", 0.2184, 0.5734, 0.9677], ["C", "4e", 0.3094, 0.0098, 0.549], ["C", "4e", 0.3396, 0.66, 0.061], ["O", "4e", 0.1251, 0.1812, 0.9355], ["O", "4e", 0.1734, 0.2117, 0.7208], ["O", "4e", 0.3422, 0.6375, 0.6424], ["O", "4e", 0.364, 0.7205, 0.9725], ["O", "4e", 0.4106, 0.6673, 0.2163]], "relaxed_in": "r²SCAN+rVV10", "starting_structure": "a measured one from the Crystallography Open Database"}, "values": {"sites": {"N": {"Vzz_1e21_V_per_m2": -7.46, "asymmetry": 0.17, "isotope": "14N", "quadrupole_coupling_size_MHz": 3.69, "highest_NQR_line_MHz": 2.92}, "H1": {"Vzz_1e21_V_per_m2": 2.76, "asymmetry": 0.09, "isotope": "2H", "quadrupole_coupling_size_MHz": 0.191, "highest_NQR_line_MHz": 0.147}, "H2": {"Vzz_1e21_V_per_m2": 3.45, "asymmetry": 0.12, "isotope": "2H", "quadrupole_coupling_size_MHz": 0.238, "highest_NQR_line_MHz": 0.186}, "H3": {"Vzz_1e21_V_per_m2": 2.81, "asymmetry": 0.05, "isotope": "2H", "quadrupole_coupling_size_MHz": 0.194, "highest_NQR_line_MHz": 0.148}, "H4": {"Vzz_1e21_V_per_m2": 3.17, "asymmetry": 0.11, "isotope": "2H", "quadrupole_coupling_size_MHz": 0.219, "highest_NQR_line_MHz": 0.17}, "H5": {"Vzz_1e21_V_per_m2": 2.72, "asymmetry": 0.06, "isotope": "2H", "quadrupole_coupling_size_MHz": 0.188, "highest_NQR_line_MHz": 0.144}, "Mn": {"Vzz_1e21_V_per_m2": -2.1, "asymmetry": 0.41, "Vzz_axis": "along its bonds to N and O", "isotope": "55Mn", "quadrupole_coupling_size_MHz": 16.7, "highest_NQR_line_MHz": 4.87}, "C1": {"Vzz_1e21_V_per_m2": 3.46, "asymmetry": 0.25}, "C2": {"Vzz_1e21_V_per_m2": 3.45, "asymmetry": 0.76}, "C3": {"Vzz_1e21_V_per_m2": 3.01, "asymmetry": 0.12}, "C4": {"Vzz_1e21_V_per_m2": 3.6, "asymmetry": 0.27}, "C5": {"Vzz_1e21_V_per_m2": 2.36, "asymmetry": 0.31}, "C6": {"Vzz_1e21_V_per_m2": 3.22, "asymmetry": 0.76}, "C7": {"Vzz_1e21_V_per_m2": 3.51, "asymmetry": 0.36}, "O1": {"Vzz_1e21_V_per_m2": -11.1, "asymmetry": 0.73, "isotope": "17O", "quadrupole_coupling_size_MHz": 6.89, "highest_NQR_line_MHz": 1.91}, "O2": {"Vzz_1e21_V_per_m2": -13.3, "asymmetry": 0.56, "isotope": "17O", "quadrupole_coupling_size_MHz": 8.25, "highest_NQR_line_MHz": 2.35}, "O3": {"Vzz_1e21_V_per_m2": -12.2, "asymmetry": 0.84, "isotope": "17O", "quadrupole_coupling_size_MHz": 7.55, "highest_NQR_line_MHz": 2.05}, "O4": {"Vzz_1e21_V_per_m2": -12.6, "asymmetry": 0.75, "isotope": "17O", "quadrupole_coupling_size_MHz": 7.81, "highest_NQR_line_MHz": 2.16}, "O5": {"Vzz_1e21_V_per_m2": -12.8, "asymmetry": 0.48, "isotope": "17O", "quadrupole_coupling_size_MHz": 7.94, "highest_NQR_line_MHz": 2.28}}}, "ground_state": {"method": "r²SCAN+rVV10", "program": "dft", "energy_above_hull_meV_per_atom": 178, "magnetic_order": "antiferromagnetic"}, "notes_on_the_results": {"notes": ["By Löwdin's projections, Mn's d orbitals hold 5.21 electrons, and dxy + dx²−y² − (dxz + dyz)/2 − dz² is −0.02, with z along the axis of Vzz. These counts move charge from anions to cations, so they compare only between sites with like neighbours, and to about 0.03 electron. A positive imbalance makes Vzz more positive, but uneven p orbitals, which aren't counted, often outweigh it.", "Where the asymmetry is near 1, Vzz's sign and axis say little."]}, "run_times": {"this_property": ["r²SCAN+rVV10 single point with electric field gradients (152 atoms, 32 k-points, spin-polarised): 4.1 min on 16 vCPUs (AMD EPYC).", "r²SCAN+rVV10 single point (152 atoms, 32 k-points, spin-polarised): 6.0 min on 16 vCPUs (AMD EPYC).", "Together these used 2.7 vCPU-hours."]}}